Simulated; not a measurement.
{"formula": "GdCo3B2", "space_group": "P6/mmm", "property": "optical response and colour of a metal", "method": {"name": "r²SCAN", "program": "dft", "known_error": "In our tests on 21 metals, its reflectance near 633 nm missed the measured one by 4 percentage points in the median, but by 19 to 28 in copper, TiN and AuAl₂, and in an earlier test by 38 in VN."}, "notes": ["The spectrum is that of independent particles, without local fields or spin–orbit coupling. The free electrons' damping isn't calculated, but taken as 0.1 eV. The transitions between bands are smeared by 0.1 eV, and their lifetimes, which would smooth peaks and dips, are left out.", "A reflectance is a flat surface's at normal incidence, and the colour is that of its mirror reflection in daylight. They and ε are means over polarisations. The film is free-standing and has that mean ε, and the sunlight is AM1.5G. The sphere is far smaller than the wavelength, and a value for a range is a mean over photon energy.", "The lowest plasmon is taken as the first energy at which ε₁ rises through zero with an ε₂ under 2, or under 5 if that zero is sharp. The strongest peak of energy loss can lie far higher. Over 8 eV ε₁ often grazes zero, so the plasmon can be many eV wide, and another zero could have counted. Its energy hasn't been tested against measurement.", "The remaining notes are on the crystal's structure and ground state.", "r²SCAN puts the magnetic metals Cr, Fe and Co too low in energy beside many of their compounds, so one that has been made can seem unstable, most of all where that element is among its competing phases.", "A non-collinear magnetic order, of which none was calculated, may be lower.", "r²SCAN can give a metal moments that are too large, or that the real one lacks, and can choose the wrong order."], "caution": "Some of these results are doubtful; see the notes after them.", "structure": {"cell": {"a": 5.062, "c": 2.936}, "sites": [["Gd", "1a", 0, 0, 0], ["Co", "3g", 0.5, 0, 0.5], ["B", "2c", "1/3", "2/3", 0]], "relaxed_in": "r²SCAN", "starting_structure": "a measured one from the Crystallography Open Database"}, "values": {"unscreened_plasma_energy_of_free_electrons_eV": 3.05, "polarisation_of_plasmon_and_onset": "along c", "lowest_plasmon_eV": 13.8, "interband_onset_eV": null, "reflectance_percent": {"450 nm": 45, "550 nm": 53, "633 nm": 55, "650 nm": 55}, "permittivity_at_633_nm": {"ε1": 0.06, "ε2": 21}, "interband_ε2": {"0.5 eV": 47, "0.75 eV": 35, "1 eV": 34, "1.25 eV": 30, "1.5 eV": 28, "2 eV": 21, "3 eV": 13, "5 eV": 9.0}, "colour_CIELAB": {"L*": 77, "a*": -1, "b*": 7, "C*": 7}, "sunlight_absorbed_by_an_opaque_piece_percent": 45, "daylight_through_a_10_nm_film_percent": 24, "width_of_hyperbolic_range_eV": null, "absorption_of_a_small_sphere_in_water_um2_per_um3": {"400 to 700 nm": 15, "700 to 1350 nm": 4.7}, "mean_interband_ε2_from_800_to_2500_nm": 34}, "ground_state": {"method": "r²SCAN", "program": "dft", "energy_above_hull_meV_per_atom": 36, "magnetic_order": "antiferromagnetic", "kind_of_order_is_decided_in_this_method": false}, "notes_on_the_results": {"notes": ["The free electrons' plasma energy is 3.05 eV (2.1 across c and 4.4 along c). The plasmon is given for light polarised along c, where the crystal conducts best. That polarisation's ε₁ first rises through zero at 1.23 eV, but with an ε₂ of 21 that is too damped to count as a plasmon. The lowest zero that is sharp, or has little loss, is the plasmon at 13.80 eV.", "For light polarised along c, the ε₂ of the transitions between bands is already over 1 at 0.3 eV, the lowest energy that is looked at, so no onset is given. A clear window, in which it stays under 1 just above the plasmon, is looked for only where the plasmon lies under 5 eV.", "At 633 nm, by axis, ε is −0.48 + 21i across c and 1.1 + 22i along c.", "The absorption of a small sphere of it in water has no strong, clear peak between 0.5 and 5 eV, but rises to 43 μm² per μm³ by 5 eV. The sphere's plasmon needs ε₁ near −3.5 and a small ε₂.", "From 5.39 eV to 8 eV, the highest that is looked at, ε₁ is negative for one polarisation and positive for another, and that is the widest of several such stretches. But to count as hyperbolic it has to be larger in size than ε₂ in both, and no such range is 0.05 eV wide. Within that stretch it comes nearest at 6.76 eV, where ε is 1.2 + 6.1i across c and −3.9 + 7.6i along c.", "These are the figures of the magnetic order that is given, and can change much with that order. The plasma energy and colour can be far off if the moments are false. Its magnetic order, with its orbitals, has less symmetry than the structure, and so adds to any difference between polarisations. Domains, or warmth, would average that part out. r²SCAN misplaces the f levels of Gd, so the transitions from or to them are unreliable.", "The order of its spins splits polarisations that the structure makes alike, so its contrast between polarisations and any hyperbolic range may owe something to that order, and aren't given as values.", "The remaining notes are on the crystal's structure and ground state.", "The magnetic order is undecided, since the lowest states are too close to rank with confidence."]}, "run_times": {"this_property": ["r²SCAN single point with independent-particle optics (12 atoms, 850 k-points, 98 empty bands, spin-polarised): 37 min on 16 vCPUs (AMD EPYC)."]}}